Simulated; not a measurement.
{"formula": "K2LiBi", "space_group": "Cmcm", "property": "band gap", "method": {"name": "HSE06, without phonons or spin–orbit coupling, but for the values that name the coupling", "program": "dft", "known_error": "In our tests on 56 compounds of Tl, Pb or Bi, HSE06 without spin–orbit coupling missed the measured gap by 0.5 eV on average, and was usually too wide."}, "notes": ["The change that spin–orbit coupling makes to the gap is from HSE06 made self-consistent with it.", "In our tests on 16 gaps under 4 eV, HSE06 with the coupling was 0.2 eV narrower than measured on average, and it can be 1 eV narrower in an ionic crystal.", "Coordinates of k are in the reciprocal axes of the conventional cell.", "The remaining notes are on the crystal's structure and ground state.", "The ground state's two gaps alone don't show whether spin–orbit coupling has inverted the bands."], "caution": "Some of these results are doubtful; see the notes after them.", "values": {"band_gap_eV": 0.86, "gap_type": "indirect", "valence_top_at": "zone-boundary point k = (1, 0, 0)", "conduction_bottom_at": "Γ", "least_direct_gap_eV": 1.02, "least_direct_gap_at": "Γ", "band_gap_with_spin_orbit_eV": 0.55, "gap_type_with_spin_orbit": "indirect, but nearly direct", "least_direct_gap_with_spin_orbit_eV": 0.57}, "structure": {"cell": {"a": 10.623, "b": 8.719, "c": 6.327}, "sites": [["K", "8g", 0.1689, 0.3654, 0.25], ["Li", "4a", 0, 0, 0], ["Bi", "4c", 0, 0.744, 0.25]], "relaxed_in": "r²SCAN+rVV10", "starting_structure": "a calculated one from the Alexandria database"}, "ground_state": {"method": "r²SCAN+rVV10", "program": "dft", "energy_above_hull_meV_per_atom": 5, "band_gap_eV": 0.8, "band_gap_with_spin_orbit_eV": 0.53, "magnetic_order": "none"}, "notes_on_the_results": {"notes": ["In so narrow a gap the coupling may have inverted the bands, which this calculation doesn't check."]}, "run_times": {"this_property": ["HSE06 single point with band energies, 3 runs (8 atoms): from 11 s (3×3×3 k-mesh, bands at 5 k-points) to 21 s (36 k-points, bands at 4 k-points) on 16 vCPUs (Intel Xeon), summing to 53 s.", "HSE06+SOC single point with band energies (8 atoms, 36 k-points, bands at 2 k-points): 59 s on 16 vCPUs (Intel Xeon).", "Together these used 30 vCPU-minutes."]}}